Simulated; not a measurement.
{"formula": "Ni8SbAs2", "space_group": "C2/m", "property": "orbital make-up of the electronic states", "method": {"name": "r²SCAN, with Löwdin's projections of the states", "program": "our DFT code", "known_error": "In our tests on 61 crystals, our DFT code and VASP agreed within 0.05 eV on a centre and 1 point on a share nine times in ten, but another choice of orbitals often changes a share by 10 to 60% of itself, and typically moves a centre by 0.1 eV, or by 0.3 for an early metal's d and 0.7 for a metal's p."}, "notes": ["Our DFT code projects the states on free atoms' orbitals, made orthogonal by Löwdin's method, and our own script averages over energy, so counts and shares are approximate.", "A shell's centre is the mean energy of the middle 80% of its filled states, over all its element's atoms, and its marks are the means around their 10% and 90% points. Its count includes its share of the bonds, so a formally empty shell has one too.", "Energies are from the Fermi level, and states are counted down to −12 eV, or −17 for Sb 5s, Sb 5p, As 4s and As 4p. A shell may have gaps between its marks, so its centre is a mean and needn't be a level. Weight in a distant band can pull a mark far out, and the centre too.", "Densities of states are of both spins, and are converged to about 5%, except beside narrow peaks and in dips. Those at the Fermi level are averaged over about 0.1 eV, so beside a steep edge they take in its tail.", "The rest of the states lies in shells that aren't named, such as most elements' outer s, or in no orbital, as between the atoms. Most metals' empty p shells aren't projected on, so their neighbours' counts and shares take in part of that weight.", "These states are calculated without spin–orbit coupling, which would split Sb 5p."], "structure": {"cell": {"a": 6.379, "b": 12, "c": 4.452, "beta": 128.21}, "sites": [["Ni", "4g", 0, 0.1173, 0], ["Ni", "4i", 0.4098, 0, 0.1648], ["Ni", "8j", 0.2391, 0.3161, 0.2492], ["Sb", "2c", 0, 0, 0.5], ["As", "4h", 0, 0.3395, 0.5]], "relaxed_in": "r²SCAN", "starting_structure": "a calculated one from the Alexandria database"}, "values": {"filled_shells": {"Ni 3d": {"electrons_per_atom": 8.9, "centre_eV": -1.93, "lower_mark_eV": -3.9, "upper_mark_eV": -0.7}, "Sb 5s": {"electrons_per_atom": 1.6, "centre_eV": -11.06, "lower_mark_eV": -11.7, "upper_mark_eV": -5.8}, "Sb 5p": {"electrons_per_atom": 3.6, "centre_eV": -5.09, "lower_mark_eV": -7.3, "upper_mark_eV": -2.0}, "As 4s": {"electrons_per_atom": 1.6, "centre_eV": -12.88, "lower_mark_eV": -13.7, "upper_mark_eV": -7.7}, "As 4p": {"electrons_per_atom": 3.8, "centre_eV": -5.54, "lower_mark_eV": -7.3, "upper_mark_eV": -2.5}}, "states_at_the_fermi_level_per_eV_per_atom": 0.44, "mean_states_per_eV_per_atom_in_ranges_from_the_fermi_level": {"−1.5 to 0 eV": 1.81, "−0.3 to 0 eV": 0.57, "0 to 0.3 eV": 0.38, "0 to 1.5 eV": 0.41}, "shares_at_the_fermi_level_percent": {"Ni 3d": 77, "As 4p": 8, "Sb 5p": 6, "As 4s": 1, "Sb 5s": 1, "the rest": 7}, "states_at_the_fermi_level_per_eV_per_atom_of_its_element": {"Ni 3d": 0.47, "Sb 5s": 0.043, "Sb 5p": 0.27, "As 4s": 0.031, "As 4p": 0.2}}, "ground_state": {"method": "r²SCAN", "program": "our DFT code", "energy_above_hull_meV_per_atom": 22, "magnetic_order": "none"}, "notes_on_the_results": {"notes": ["Within 1.5 eV of the Fermi level the density of states, per eV and atom and averaged over about 0.1 eV, is highest (2.56) at −1.30 eV. Within 1.5 eV of the Fermi level it is lowest (0.36) at +0.25 eV."]}, "run_times": {"this_property": ["Our DFT code, r²SCAN single point with density of states (11 atoms, 9×9×9 k-mesh, 16×16×16 k-mesh for the density of states): 82 s on 16 vCPUs (AMD EPYC)."]}}